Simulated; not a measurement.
{"formula": "EuNp(PO4)2", "space_group": "P-1", "property": "magnetic ground state among collinear orders", "method": {"name": "r²SCAN+U (U = 1 eV on Np)", "program": "dft", "known_error": "Our tests don't give its error for the magnetic order of a compound of Np or Pu, and it can choose the wrong order, or give one to a crystal that really has none."}, "notes": ["The moments are spins alone, and a site's is that within a sphere whose radius is about 0.4 of its atom's shortest bond.", "The values with spin–orbit coupling rest on a further run, with no atom moved and the spins started along c. All the others leave it out. A small change in an actinide's spin doesn't show that the coupling matters little.", "The polarisation is averaged over about 0.1 eV.", "r²SCAN can make the volume of a compound of divalent Eu 5% too small. It also binds trivalent Eu too weakly, by about 0.6 eV for each Eu atom beyond its usual error, in our test against measurement.", "The moments on neptunium are the spins alone, without the orbital moment, which opposes the spin and is usually as large or larger. The real moments on neptunium, and their order, may be quite different, or they may vanish."], "caution": "Some of these results are doubtful; see the notes after them.", "structure": {"cell": {"a": 6.41, "b": 6.744, "c": 6.966, "alpha": 89.46, "beta": 89.66, "gamma": 76.27}, "sites": [["Eu", "2i", 0.0961, 0.2147, 0.1559], ["Np", "2i", 0.3947, 0.2806, 0.6656], ["P", "2i", 0.1149, 0.6953, 0.3404], ["P", "2i", 0.3895, 0.8034, 0.8335], ["O", "2i", 0.0003, 0.6131, 0.1747], ["O", "2i", 0.0592, 0.2417, 0.5046], ["O", "2i", 0.1961, 0.9774, 0.8848], ["O", "2i", 0.2208, 0.868, 0.2806], ["O", "2i", 0.296, 0.62, 0.7913], ["O", "2i", 0.3103, 0.5281, 0.4068], ["O", "2i", 0.4399, 0.2463, 0.007], ["O", "2i", 0.4973, 0.1218, 0.341]], "relaxed_in": "r²SCAN+U (U = 1 eV on Np)", "starting_structure": "a guess, made by putting other elements into another crystal's structure, and relaxing or resizing it with learned potentials"}, "values": {"magnetic_order": "ferromagnetic", "kind_of_order_is_decided_in_this_method": false, "net_moment_μB_per_formula_unit": 10.0, "magnetisation_T": 0.8, "site_moments_μB": {"Eu": 6.29, "Np": 3.2}, "spin_polarisation_at_fermi_level_percent": 100, "whole_band_gap_of_the_insulating_spin_eV": 5.05, "with_spin_orbit": {"sizes_of_spin_moments_μB": {"Eu": 6.28, "Np": 3.05}, "net_spin_moment_μB_per_formula_unit": 9.85}, "without_it_on_the_same_k_points": {"sizes_of_spin_moments_μB": {"Eu": 6.29, "Np": 3.2}, "net_spin_moment_μB_per_formula_unit": 10.0}, "list_of_orders": [{"order": "parallel spins", "energy_meV_per_magnetic_atom": 0}, {"order": "spins opposed in all of the Np–Np pairs at 4.20 Å, all at 4.38 Å, none at 5.71 Å and all at 5.87 Å", "energy_meV_per_magnetic_atom": 2.1}, {"order": "spins opposed in none of the Np–Np pairs at 4.20 Å, all at 4.38 Å, none at 5.71 Å and none at 5.87 Å", "energy_meV_per_magnetic_atom": 2.5}, {"order": "spins opposed in all of the Np–Np pairs at 4.20 Å, none at 4.38 Å, none at 5.71 Å and all at 5.87 Å", "energy_meV_per_magnetic_atom": 2.5}, {"order": "Eu opposed to Np", "energy_meV_per_magnetic_atom": 4.4}]}, "ground_state": {"method": "r²SCAN+U", "program": "dft", "energy_above_hull_meV_per_atom": 0}, "notes_on_the_results": {"notes": ["By their coarse meshes of k-points, the list's energies can be several meV off.", "Its Eu has a moment of about 6 μB, which marks it as trivalent, or nearly so. The real trivalent ion has no moment in its ground state, since its orbital moment, which is left out here, cancels its spin. r²SCAN+U also puts its one empty majority-spin 4f level at or just above the Fermi level, which closes any real gap or makes it far too narrow.", "The magnetic order is undecided, since the lowest states are too close to rank with confidence. One of them has opposed spins and no net moment, and the values are for another.", "This is the lowest state found from 34 collinear starts. The list's distances and energies, per Eu or Np atom, are from rougher runs with fewer k-points, on the structure relaxed from parallel spins. With the two compared states relaxed and with the full k-points, the best other state (spins opposed in none of the pairs at 4.20 Å, all at 4.38 Å, none at 5.71 Å and none at 5.87 Å) lies 1.9 meV per Eu or Np atom higher. The list leaves out further states, from +3.0 up.", "The electrons with a U may settle in several states, and this is the lowest that a search found in this cell.", "The ground state's Fermi level lies less than 0.1 eV above a gap of about 0.4 eV, with 2 electrons between them for every 24 atoms, and less than 0.1 eV below a gap of about 1.9 eV, with 2 holes between them for every 24 atoms. It is a half-metal, with its gap in the minority spin. r²SCAN puts europium's filled 4f states too high, which often closes a gap, and then makes its magnetic order and spin polarisation unreliable. In that functional the crystal's electrons nearly fill whole bands, so the real one may well be a semiconductor."]}}